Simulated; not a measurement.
{"formula": "MnSe2", "space_group": "Pa-3", "property": "magnetic ordering temperature, exchange couplings and magnons", "method": {"name": "r²SCAN linear response, with a classical Monte Carlo", "program": "The DFT code and UppASD 6.0.2", "known_error": "On insulators it came within a fifth of the measured ordering temperature for 10 of 16 in our first test, but within a quarter for only 3 of 11 in a second, where it gave 0.5 to 5 times the measured one."}, "notes": ["These values belong to the calculated collinear order, which may well not be the real one, and another order would have others.", "The spins are turned slightly, with all the electrons free to relax, and the energy is mapped on E = −Σ J e·e over pairs of unit vectors, so a positive J favours parallel spins.", "The response is on a k-mesh of 75 points, with 252 empty bands and a smearing of 0.05 eV.", "The model leaves out anisotropy, which can hold a collinear order against a small gain.", "The Curie–Weiss temperature is much rougher than an ordering temperature, and can have the wrong sign where couplings compete.", "A coupling's neighbours are the number of such pairs that an atom of its first site has, on average.", "With the same couplings, quantum spins S would have mean-field and Curie–Weiss temperatures (S + 1)/S times as large as these classical ones.", "For Cr, Mn, Fe and Ni, r²SCAN's couplings are about 1.1 to 1.7 times too strong (judging by Alaei et al., arXiv:2504.15764). Classical spins order too low, which partly hides that in the temperature.", "The remaining notes are on the crystal's structure and ground state.", "A real form can lie above another if it is made at high pressure or temperature. DFT can also misrank two forms, as r²SCAN puts rutile above anatase, and hcp Co above bcc.", "r²SCAN can choose the wrong magnetic order, or give one to a crystal that really has none."], "caution": "Some of these results are doubtful; see the notes after them.", "structure": {"cell": {"a": 6.407}, "sites": [["Mn", "4a", 0, 0, 0], ["Se", "8c", 0.3924, 0.3924, 0.3924]], "relaxed_in": "r²SCAN", "starting_structure": "a measured one from the Crystallography Open Database"}, "values": {"neel_temperature_K": null, "mean_field_temperature_K": null, "curie_weiss_temperature_K": -543, "model_keeps_the_order": false, "magnon_bandwidth_meV": null, "mean_spins_with_what_they_induce_μB": {"Mn": 4.85}, "chief_couplings": [{"pair": "Mn–Mn", "distance_Å": 4.53, "neighbours": 12, "spins": "67% opposed", "J_meV": -10.4}, {"pair": "Mn–Mn", "distance_Å": 6.41, "neighbours": 6, "spins": "33% opposed", "J_meV": {"from": -1.3, "to": -0.8}}, {"pair": "Mn–Mn", "distance_Å": 7.85, "neighbours": 24, "spins": "33% opposed", "J_meV": {"from": -0.39, "to": -0.01}}]}, "measured": ["The measured magnetic order is antiferromagnetic, down to 4.2 K, by magnetic susceptibility (Itoh and Miyahara, Journal of the Physical Society of Japan, 1977).", "The measured Néel temperature is 47.4 K, by magnetic susceptibility (Itoh and Miyahara, Journal of the Physical Society of Japan, 1977).", "A real order can be non-collinear, or repeat over a longer distance than any of the few arrangements that are calculated.", "Measured: Curie-Weiss temperature -483 K (pyrite, Curie-Weiss fit 200-475 K, magnetic susceptibility).", "Measured: Curie-Weiss temperature -483 K."], "ground_state": {"method": "r²SCAN", "program": "dft", "energy_above_hull_meV_per_atom": 47, "magnetic_order": "antiferromagnetic"}, "notes_on_the_results": {"notes": ["In this calculation it is an insulator.", "All of one atom's couplings add up to: Mn +43.6 meV. In such a sum each counts as positive where it favours this order. The model fades them out between 7 and 14 Å, and each sum is of the faded ones, though the chief couplings are given whole. Pairs that the crystal's symmetry relates have different couplings in this order, which no Heisenberg model on a rigid lattice would give. One cause may be that the order strains the cell, so that the pairs' lengths differ from those listed by up to 0.02 Å. The couplings are therefore averaged for all but the magnons, and then add up to: Mn +39.3 meV. In the model, parallel spins lie 90 meV per spin above this order, with the structure held.", "Cooled in UppASD, the model ends in a spiral or canted state, 0.51 meV per spin below this order. That gain is 2.5% of the cooled state's energy. In that state the Mn–Mn pairs at 4.53 Å that are parallel in this order have a mean cosine of 0.00, and the Mn–Mn pairs at 4.53 Å that are opposed in this order have a mean cosine of −0.50.", "In a classical Monte Carlo (UppASD) the cooled state orders at 57 K, against 156 K in mean field. Since that state isn't the collinear order that was calculated, neither of its temperatures is given as a value. Couplings from small turns may not hold so far from the calculated order, so they suggest only that turning some spins would lower it.", "The remaining notes are on the crystal's structure and ground state.", "The crystal lies 47 meV per atom above another structure of this formula, one from our own calculations in space group P-3m1.", "In rougher runs, whose k-points may differ, another magnetic order has nearly the lowest one's energy, and a gap in r²SCAN that is about 0.4 eV narrower.", "In its magnetic order, a distortion shifts atoms by up to 0.01 Å, which is averaged out in the structure that is given.", "Without a U, the gap in r²SCAN of a compound with moments on an open d shell can be several times too narrow."]}, "run_times": {"this_property": ["r²SCAN single point (24 atoms, 36 k-points, spin-polarised, light settings): 15 s on 16 vCPUs (AMD EPYC).", "r²SCAN single point with exchange couplings (24 atoms, 75 k-points, spin-polarised): 18 min on 16 vCPUs (AMD EPYC).", "UppASD, classical Heisenberg Monte Carlo temperature scan with the model's ground state and spin waves (8 spins and 704 couplings per cell, supercells of some thousands of spins): 92 s on 16 vCPUs (AMD EPYC).", "Together these used 5.4 vCPU-hours."]}}